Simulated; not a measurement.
{"formula": "Bi2ZnB2O7", "space_group": "Pba2", "property": "relaxed structure and ground state", "method": {"name": "optB88-vdW", "program": "VASP 6.6.1", "in_general": "The crystal is relaxed with density functional theory in VASP, a plane-wave PAW code, using optB88-vdW, a nonlocal van der Waals functional, with spin. DFT starts from a learned potential's guess (PET-MAD or PET-OMat) where that lies near the starting structure, and from the starting structure too where the guess goes far. A few collinear magnetic orders are tried wherever a moment survives, and the relaxation keeps the starting symmetry unless such an order lowers it. All this is at 0 K, for perfectly ordered crystals, without zero-point energy, spin–orbit coupling or a Hubbard U. VASP gives the energies, forces and stresses, and our own optimiser moves the atoms and the cell, with the stress corrected for the finite cutoff.", "caveats": ["Spin–orbit coupling, which is left out, may narrow this gap. In our tests on 266 insulators with bismuth, pooled over methods from PBE and r²SCAN to hybrids and G₀W₀, it took 0.45 eV off the gap in the median, and up to 1.7."]}, "values": {"volume_Å3_per_atom": 12.34, "density_g_per_cm3": 6.92, "formation_energy_eV_per_atom": -1.982, "band_gap_eV": 2.53, "least_direct_gap_eV": 2.69, "magnetic_order": "none"}, "structure": {"cell": {"a": 10.887, "b": 11.017, "c": 4.938}, "sites": [["Bi", "4c", 0.0136, 0.1856, 0], ["Bi", "4c", 0.1787, 0.5289, -0.0025], ["Zn", "4c", 0.241, 0.2576, 0.5106], ["B", "4c", 0.014, 0.6275, 0.4546], ["B", "4c", 0.1158, 0.978, 0.5002], ["O", "2a", 0, 0, 0.625], ["O", "2b", 0, 0.5, 0.3607], ["O", "4c", 0.0194, 0.6395, 0.7503], ["O", "4c", 0.0876, 0.2985, 0.3304], ["O", "4c", 0.129, 0.6738, 0.3123], ["O", "4c", 0.1342, 0.0169, 0.2425], ["O", "4c", 0.1968, 0.9138, 0.6532], ["O", "4c", 0.2, 0.1725, 0.843]], "relaxed_in": "optB88-vdW", "starting_structure": "a measured one from the Crystallography Open Database", "before_relaxation": {"space_group": "Pba2", "cell": {"a": 10.823, "b": 11.016, "c": 4.884}, "sites": [["Bi", "4c", 0.0155, 0.1881, 0], ["Bi", "4c", 0.1813, 0.5331, 0.002], ["Zn", "4c", 0.2403, 0.2593, 0.5101], ["B", "4c", 0.0143, 0.626, 0.4534], ["B", "4c", 0.1162, 0.9792, 0.4934], ["O", "2a", 0, 0, 0.6204], ["O", "2b", 0, 0.5, 0.3654], ["O", "4c", 0.0214, 0.6423, 0.7556], ["O", "4c", 0.0863, 0.3003, 0.3263], ["O", "4c", 0.1303, 0.672, 0.3135], ["O", "4c", 0.1362, 0.0229, 0.2442], ["O", "4c", 0.1957, 0.912, 0.6478], ["O", "4c", 0.1997, 0.1749, 0.8457]]}}, "measured": ["Measured at an unlisted temperature: a = 10.823 Å, b = 11.016 Å and c = 4.884 Å (Li et al., Crystal Growth & Design, 2009; COD 4509555). The relaxed volume is 1.7% larger. In the measured cell, the relaxed fractional coordinates put every atom within 0.07 Å of its measured place."], "notes_on_the_results": {"notes": ["Relaxed Bi₂ZnB₂O₇: space group Pba2, 48 atoms in the primitive cell, 12.34 Å³ per atom, 6.92 g/cm³", "Neighbours: Bi1 has 8 O at 2.18 to 3.06 Å [2 more O at 3.62 to 3.71 Å]. Bi2 has 6 O at 2.20 to 2.67 Å [2 more O at 3.10 to 3.18 Å]. Zn has 4 O (1 at 1.94, 2 at 1.95 and 1 at 1.98 Å) [ZnO₄ tetrahedron, angles 101 to 120°]. B1 has 4 O at 1.47 to 1.52 Å. B2 has 3 O (2 at 1.36 and 1 at 1.42 Å). O1 and O2 have 2 B at 1.42 to 1.49 Å (129 to 144° apart) and 2 Bi at 2.67 to 2.76 Å. O3 has 1 B at 1.47 Å and 2 Bi at 2.32 and 2.45 Å. O4 has 1 B at 1.50 Å, 1 Zn at 1.95 Å (B–O–Zn 125°) and 1 Bi at 2.20 Å. O5 has 1 B at 1.52 Å, 1 Zn at 1.95 Å (B–O–Zn 121°) and 2 Bi at 2.29 and 2.68 Å. O6 has 1 B at 1.36 Å and 3 Bi (1 at 2.37, 1 at 2.57 and 1 at 3.00 Å). O7 has 1 B at 1.36 Å, 1 Zn at 1.98 Å (B–O–Zn 118°) and 1 Bi at 2.52 Å. O8 has 1 Zn at 1.94 Å and 2 Bi at 2.18 and 2.20 Å. The shortest Bi–B distance is 3.06 Å, Bi–Zn 3.55 Å and Bi–Bi 3.77 Å.", "Formation energy: −1.982 eV per atom, from rhombohedral Bi (space group R-3m), hcp Zn (space group P6_3/mmc), α-rhombohedral B (space group R-3m) and O₂ molecules.", "Magnetism: no moments survive from a start with parallel spins.", "Band gap (optB88-vdW): 2.53 eV, indirect, from a point near k = (0.22, 0, 0) to the zone-boundary point k = (0, 0, 0.5). The least direct gap is 2.69 eV, at the zone-boundary point k = (0, 0, 0.5). Spin–orbit coupling, which is left out, may narrow this gap. In our tests on 266 insulators with bismuth, pooled over methods from PBE and r²SCAN to hybrids and G₀W₀, it took 0.45 eV off the gap in the median, and up to 1.7. Here k is in the reciprocal axes of the conventional cell."]}, "run_times": {"this_calculation": ["The learned potential PET-MAD, first guess at the structure, which DFT may not use (48 atoms): 22 s on 4 vCPUs (AMD EPYC).", "VASP, optB88-vdW single point, 2 runs (48 atoms): 4.2 min (8 k-points, spin-polarised, light settings) and 9.8 min (32 k-points) on 32 vCPUs (AMD EPYC).", "The learned potential PET-OMat, finite-difference Hessian to precondition DFT's relaxation (48 atoms): 17 s on 4 vCPUs (AMD EPYC).", "VASP, optB88-vdW relaxation (48 atoms, 8 k-points, 4 steps): 9.1 min on 32 vCPUs (AMD EPYC).", "VASP, optB88-vdW single point with band energies (48 atoms, 16 k-points, bands at 73 k-points): 26 min on 32 vCPUs (AMD EPYC).", "Together these used 26 vCPU-hours."]}}